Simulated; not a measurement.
{"formula": "Mg2Pt3Ge", "space_group": "R-3m", "property": "electric field gradients and quadrupole couplings", "method": {"name": "r²SCAN", "program": "dft", "known_error": "These runs use's own PAW data, which differ from the ground state's."}, "notes": ["The gradients are for atoms at rest. Vzz is the tensor's principal value of largest size. A coupling is the size of eQVzz/h, for the isotope's tabulated quadrupole moment Q (Stone, IAEA, INDC(NDS)-0833, 2021).", "Spin–orbit coupling is left out, which can move the gradients at and beside Pt. In our tests it moved some heavy elements' by next to nothing, and Bi's in Bi₂Se₃ by over half.", "We haven't compared a gradient at Pt with measurement, so the known error doesn't cover it."], "caution": "Some of these results are doubtful; see the notes after them.", "values": {"sites": {"Mg": {"Vzz_1e21_V_per_m2": -0.92, "asymmetry": 0.0, "isotope": "25Mg", "quadrupole_coupling_size_MHz": 4.43, "highest_NQR_line_MHz": 1.33}, "Pt": {"Vzz_1e21_V_per_m2": 22.9, "asymmetry": 0.89, "Vzz_axis": "along c"}, "Ge": {"Vzz_1e21_V_per_m2": -7.35, "asymmetry": 0.0, "isotope": "73Ge", "quadrupole_coupling_size_MHz": 34.8, "highest_NQR_line_MHz": 5.8}}}, "structure": {"cell": {"a": 5.453, "c": 11.599}, "sites": [["Mg", "6c", 0, 0, 0.3734], ["Pt", "9d", 0.5, 0, 0.5], ["Ge", "3a", 0, 0, 0]], "relaxed_in": "r²SCAN", "starting_structure": "a calculated one from the Alexandria database"}, "ground_state": {"method": "r²SCAN", "program": "dft", "energy_above_hull_meV_per_atom": 31, "magnetic_order": "none"}, "notes_on_the_results": {"notes": ["By Löwdin's projections in the DFT code, Pt's d orbitals hold 9.18 electrons, and dxy + dx²−y² − (dxz + dyz)/2 − dz² is 0.00, with z along the axis of Vzz. These counts move charge from anions to cations, so they compare only between sites with like neighbours, and to about 0.03 electron. A positive imbalance makes Vzz more positive, but uneven p orbitals, which aren't counted, often outweigh it.", "The gradient at Pt is what is left of large parts that cancel.", "At Mg and Ge, a coarser mesh of k-points may change the gradient by up to a quarter, or by 0.04 × 10²¹ V/m² where it is small.", "Where the asymmetry is near 1, Vzz's sign and axis say little.", "The remaining notes are on the crystal's structure and ground state.", "Spin–orbit coupling takes the ground state's density of states at the Fermi level from 0.27 to 0.20 per eV per atom."]}, "run_times": {"this_property": ["r²SCAN single point with electric field gradients (6 atoms, 17×17×17 k-mesh): 41 s on 4 vCPUs (Intel Xeon).", "r²SCAN single point with electric field gradients on a coarser k-mesh as a check (6 atoms, 13×13×13 k-mesh): 74 s on 4 vCPUs (Intel Xeon).", "r²SCAN single point (6 atoms, 10×10×10 k-mesh): 17 s on 4 vCPUs (Intel Xeon).", "Together these used 8.8 vCPU-minutes."]}}